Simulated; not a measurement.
{"formula": "V7Al45", "space_group": "C2/m", "property": "Bader charges", "method": {"name": "r²SCAN, with Bader's analysis of the density", "program": "our DFT code", "known_error": "In our tests on over 100 crystals, our DFT code's and VASP's mean charges of an element differed by 0.01 e in the median, and by about 0.3 e at most, in perchlorates, where our DFT code's match a calculation with all the electrons."}, "notes": ["Sites are numbered by element in the order of the structure's list, and are given only where an element's atoms differ by 0.05 e or more.", "A Bader charge is not an oxidation state: in a salt it's usually smaller, and in an alloy it also counts how the atoms share the space.", "Our own script averages the atoms' charges, and gives any maximum of the density on a bond between two like atoms of a non-metal or metalloid to those atoms.", "Electrons between the atoms, as in an electride, count as an atom's unless the density has a maximum there."], "values": {"mean_charges_e": {"V": -0.46, "Al": 0.07}, "charges_of_unlike_sites_e": {"V1": -0.23, "V2": -0.59, "V3": -0.45, "Al1": -0.32, "Al2": 0.18, "Al3": -0.02, "Al4": 0.11, "Al5": 0.04, "Al6": 0.3, "Al7": -0.19, "Al8": 0.22, "Al9": 0.27, "Al10": -0.06, "Al11": 0.2, "Al12": -0.02, "Al13": 0.06, "Al14": -0.05, "Al15": 0.19, "Al16": 0.11}, "mean_basin_volumes_Å3": {"V": 15.4, "Al": 15.9}}, "structure": {"cell": {"a": 20.714, "b": 7.551, "c": 11.014, "beta": 107.03}, "sites": [["V", "2a", 0, 0, 0], ["V", "4i", 0.2511, 0, 0.2402], ["V", "8j", 0.0856, 0.3307, 0.4185], ["Al", "2d", 0, 0.5, 0.5], ["Al", "4i", 0.0823, 0, 0.4417], ["Al", "4i", 0.0894, 0, 0.8474], ["Al", "4i", 0.1288, 0, 0.1135], ["Al", "4i", 0.2246, 0, 0.9934], ["Al", "4i", 0.2926, 0, 0.5099], ["Al", "4i", 0.375, 0, 0.3628], ["Al", "4i", 0.385, 0, 0.7731], ["Al", "4i", 0.4787, 0, 0.2434], ["Al", "8j", 0.0361, 0.1864, 0.2054], ["Al", "8j", 0.0452, 0.1944, 0.6229], ["Al", "8j", 0.0686, 0.3162, 0.9896], ["Al", "8j", 0.1645, 0.3064, 0.8548], ["Al", "8j", 0.1801, 0.1853, 0.3507], ["Al", "8j", 0.1899, 0.1867, 0.6195], ["Al", "8j", 0.2056, 0.3135, 0.1321]], "relaxed_in": "r²SCAN", "starting_structure": "a calculated one from the Materials Project"}, "ground_state": {"method": "r²SCAN", "program": "our DFT code", "energy_above_hull_meV_per_atom": 17, "magnetic_order": "none"}, "run_times": {"this_property": ["Our DFT code, r²SCAN single point with Bader charges (52 atoms, 135 k-points): 2.6 min on 16 vCPUs (AMD EPYC)."]}}